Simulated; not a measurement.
{"formula": "AgPtTe4", "space_group": "C2/m", "property": "relaxed structure and formation energy", "method": {"name": "r²SCAN+rVV10", "program": "our DFT code"}, "notes": ["A learned potential took the relaxation's first steps, and DFT finished it. No distortion of lower symmetry was looked for, except any that an order of spins or orbitals brings, so the crystal may be unstable against one.", "The values with spin–orbit coupling rest on a further run, with no atom moved. All the others leave it out. In our tests on six compounds, our DFT code and VASP differed by 0.01 eV per atom on average in the coupling's effect on the formation energy.", "The hull is built from a list of measured and predicted phases of these elements, in the same method. Most of those were relaxed by a learned potential and then loosely by DFT, which in a few left the potential's cell as it was.", "In our tests the cohesive energies of 22 transition metals missed by 0.4 eV per atom on average, and a compound carries its elements' errors in proportion.", "The states at the Fermi level are averaged over about 0.1 eV.", "A label such as Te1 counts that element's sites, in the structure's order.", "The formation energy is relative to fcc Ag, fcc Pt and trigonal Te."], "structure": {"cell": {"a": 12.618, "b": 4.063, "c": 7.256, "beta": 124.18}, "sites": [["Ag", "2a", 0, 0, 0], ["Pt", "2d", 0, 0.5, 0.5], ["Te", "4i", 0.1302, 0, 0.7875], ["Te", "4i", 0.3555, 0, 0.6672]], "relaxed_in": "r²SCAN+rVV10", "before_relaxation": {"source": "a calculated one from the Alexandria database", "space_group": "C2/m", "cell": {"a": 12.734, "b": 4.11, "c": 7.362, "beta": 124.2}, "sites": [["Ag", "2a", 0, 0, 0], ["Pt", "2d", 0, 0.5, 0.5], ["Te", "4i", 0.1279, 0, 0.7869], ["Te", "4i", 0.3547, 0, 0.663]]}}, "values": {"formation_energy_eV_per_atom": -0.204, "energy_above_hull_meV_per_atom": 30, "cohesive_energy_eV_per_atom": 3.42, "band_gap_eV": 0.0, "states_at_fermi_level_per_eV_per_atom": 0.44, "unenhanced_sommerfeld_coefficient_mJ_per_K2_per_mol_of_atoms": 1.04, "density_g_per_cm3": 8.78, "volume_Å3_per_atom": 25.64, "magnetic_order": "none", "formation_energy_with_spin_orbit_eV_per_atom": -0.192, "band_gap_with_spin_orbit_eV": 0.0, "states_at_fermi_level_with_spin_orbit_per_eV_per_atom": 0.42, "dimensions_of_bonding": 3, "is_polar": false, "nearest_neighbours_Å": {"Pt–Te": 2.7, "Ag–Te": 2.81}, "neighbours": {"Ag": "6 Te (2 at 2.81 and 4 at 2.89 Å) [AgTe₆ octahedron, angles 80 to 100°]", "Pt": "6 Te (2 at 2.70 and 4 at 2.71 Å) [PtTe₆ octahedron, angles 83 to 97°]", "Te1": "2 Pt at 2.71 Å and 1 Ag at 2.81 Å", "Te2": "1 Pt at 2.70 Å, 2 Ag at 2.89 Å and 2 Te at 3.14 Å"}, "lowest_mixture_of_other_formulas": [{"formula": "PtTe2", "space_group": "P-3m1", "share_of_atoms": 0.5, "formation_energy_eV_per_atom": -0.427, "structure_is_from": "the Materials Project"}, {"formula": "Ag2Te", "space_group": "P2_1/c", "share_of_atoms": 0.25, "formation_energy_eV_per_atom": -0.081, "structure_is_from": "the Materials Project"}, {"formula": "Te", "share_of_atoms": 0.25}], "energy_above_that_mixture_meV_per_atom": 30}, "notes_on_the_results": {"notes": ["Through its 6 Te, Ag shares edges with 2 Ag and 4 Pt. Through its 6 Te, Pt shares edges with 4 Ag and 2 Pt.", "Another structure of this formula, one from Alexandria in space group P2/m, is level with the crystal, and its volume is about 2% larger.", "No lower state came from starting with parallel spins."], "on_the_method": {"known_error": "On compounds with a large volume per atom in our tests, it missed measured formation enthalpies by 0.06 eV per atom and volumes by 1.7% on average. Its competing phases and elements may have used any of our builds. Put on one zero, their energies agreed within 0.13 meV per atom in nine of ten, but about one magnetic run in fifty ended in another state."}}, "run_times": {"relaxation_and_ground_state": ["The learned potential PET-MAD, first guess at the structure, which DFT may not use (6 atoms): 11 s on 4 vCPUs (AMD EPYC).", "Our DFT code, r²SCAN+rVV10 single point, 2 runs (6 atoms): 19 s (225 k-points, light settings) and 26 s (60 k-points, spin-polarised) on 4 vCPUs (Intel Xeon).", "Our DFT code, r²SCAN+rVV10 single point, 3 runs (6 atoms): from 7 s (225 k-points, spin-polarised, light settings) to 14 s (576 k-points) on 16 vCPUs, summing to 32 s.", "Our DFT code, r²SCAN+rVV10 relaxation (6 atoms, 240 k-points, 8 steps): 13 s on 16 vCPUs (AMD EPYC).", "Our DFT code, r²SCAN+rVV10 single point with band energies (6 atoms, 288 k-points, bands at 418 k-points): 38 s on 16 vCPUs (Intel Xeon).", "Our DFT code, r²SCAN+rVV10 single point with density of states (6 atoms, 135 k-points, 1,080-point k-mesh for the density of states): 15 s on 16 vCPUs (Intel Xeon).", "Our DFT code, r²SCAN+rVV10+SOC single point with density of states (6 atoms, 135 k-points, 1,080-point k-mesh for the density of states): 19 s on 16 vCPUs (AMD EPYC).", "Together these used 35 vCPU-minutes."]}}